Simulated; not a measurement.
{"formula": "MnIrGe", "space_group": "P-62m", "property": "Bader charges", "method": {"name": "r²SCAN, with Bader's analysis of the density", "program": "our DFT code", "known_error": "In our tests on over 100 crystals, our DFT code's and VASP's mean charges of an element differed by 0.01 e in the median, and by about 0.3 e at most, in perchlorates, where our DFT code's match a calculation with all the electrons."}, "notes": ["Sites are numbered by element in the order of the structure's list, and are given only where an element's atoms differ by 0.05 e or more.", "A Bader charge is not an oxidation state: in a salt it's usually smaller, and in an alloy it also counts how the atoms share the space.", "Our own script averages the atoms' charges, and gives any maximum of the density on a bond between two like atoms of a non-metal or metalloid to those atoms.", "Electrons between the atoms, as in an electride, count as an atom's unless the density has a maximum there.", "The values leave out spin–orbit coupling.", "The remaining notes are on the crystal's structure and ground state.", "r²SCAN can give a metal moments that are too large, or that the real one lacks, and can choose the wrong order.", "r²SCAN's large moments on Mn made several metals' volumes over 5% too large in our tests."], "structure": {"cell": {"a": 7.134, "c": 3.002}, "sites": [["Mn", "3f", 0.3831, 0, 0], ["Ir", "1a", 0, 0, 0], ["Ir", "2d", "1/3", "2/3", 0.5], ["Ge", "3g", 0.7103, 0, 0.5]], "relaxed_in": "r²SCAN", "starting_structure": "a calculated one from the Open Quantum Materials Database"}, "values": {"mean_charges_e": {"Mn": 0.92, "Ir": -1.16, "Ge": 0.24}, "charges_of_unlike_sites_e": {"Ir1": -1.11, "Ir2": -1.19}, "mean_basin_volumes_Å3": {"Mn": 10.5, "Ir": 19.6, "Ge": 14.0}}, "ground_state": {"method": "r²SCAN", "program": "our DFT code", "energy_above_hull_meV_per_atom": 34, "magnetic_order": "antiferromagnetic"}, "notes_on_the_results": {"notes": ["The remaining notes are on the crystal's structure and ground state.", "The crystal lies 34 meV per atom above another structure of this formula, one built by analogy with a form of MnRhGe, in space group Ima2."]}, "run_times": {"this_property": ["Our DFT code, r²SCAN single point with Bader charges (18 atoms, 392 k-points, spin-polarised): 76 s on 16 vCPUs (AMD EPYC)."]}}